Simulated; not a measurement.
{"formula": "NbVW2", "space_group": "Immm", "property": "electric field gradients and quadrupole couplings", "method": {"name": "r²SCAN", "program": "dft", "known_error": "In our tests on 74 crystals, 83 quadrupole couplings of various elements lay typically 10% from the measured ones, and within 25% four times in five, though small ones can be far off."}, "notes": ["The gradients are for atoms at rest. Vzz is the tensor's principal value of largest size. A coupling is the size of eQVzz/h, for the isotope's tabulated quadrupole moment Q (Stone, IAEA, INDC(NDS)-0833, 2021).", "Spin–orbit coupling is left out, which can move the gradients at and beside W. In our tests it moved some heavy elements' by next to nothing, and Bi's in Bi₂Se₃ by over half.", "We haven't compared a gradient at W with measurement, so the known error doesn't cover it."], "caution": "Some of these results are doubtful; see the notes after them.", "values": {"sites": {"Nb": {"Vzz_1e21_V_per_m2": -3.72, "asymmetry": 0.0, "Vzz_axis": "along c", "isotope": "93Nb", "quadrupole_coupling_size_MHz": 28.8, "highest_NQR_line_MHz": 4.8}, "V": {"Vzz_1e21_V_per_m2": 1.88, "asymmetry": 0.51, "isotope": "51V", "quadrupole_coupling_size_MHz": 2.37, "highest_NQR_line_MHz": 0.493}, "W": {"Vzz_1e21_V_per_m2": 9.35, "asymmetry": 0.92}}}, "structure": {"cell": {"a": 3.145, "b": 4.497, "c": 8.877}, "sites": [["Nb", "2a", 0, 0, 0], ["V", "2c", 0.5, 0.5, 0], ["W", "4j", 0.5, 0, 0.2537]], "relaxed_in": "r²SCAN", "starting_structure": "a calculated one, made by putting other elements into a structure from the Materials Project or the Crystallography Open Database and relaxing it with the learned potential PET-OMat"}, "ground_state": {"method": "r²SCAN", "program": "dft", "energy_above_hull_meV_per_atom": 45, "magnetic_order": "none"}, "notes_on_the_results": {"notes": ["By Löwdin's projections, Nb's d orbitals hold 4.45 electrons, and dxy + dx²−y² − (dxz + dyz)/2 − dz² is −0.03, with z along the axis of Vzz. These counts move charge from anions to cations, so they compare only between sites with like neighbours, and to about 0.03 electron. A positive imbalance makes Vzz more positive, but uneven p orbitals, which aren't counted, often outweigh it.", "At V and W, a coarser mesh of k-points may change the gradient by up to a quarter, or by 0.04 × 10²¹ V/m² where it is small.", "Where the asymmetry is near 1, Vzz's sign and axis say little."]}, "run_times": {"this_property": ["r²SCAN single point with electric field gradients, 2 runs (4 atoms): 10 s (6,480 k-points) and 23 s (16,464 k-points) on 16 vCPUs (AMD EPYC).", "r²SCAN single point (4 atoms, 3,456 k-points): 27 s on 4 vCPUs (AMD EPYC).", "Together these used 11 vCPU-minutes."]}}